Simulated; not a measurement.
{"property": "formation energy and charge levels of a defect in a 2D semiconductor or insulator", "host": "monolayer MoSe₂ (2H)", "formula": "MoSe2", "defect": "an adatom of N", "symbol": "N_ad", "series": ["Adatoms on monolayer MoSe₂, with what is put in changing", "Monolayers with N as an adatom, with the host changing"], "method": "Plane-wave PAW DFT in our DFT code, on a free-standing monolayer that repeats only in its plane, with no symmetry and no vibrations. r²SCAN+rVV10 made 108 rough relaxations in a cell of 48 sites at one k-point, from different sites, remade bonds, random moves and net spins, and from the lowest neutral shapes among 120 relaxations in the learned potential PET-MAD and in another. r²SCAN+rVV10 relaxed the lowest few at each charge in the main cell of 108 sites at Γ, and HSE06, which has no dispersion here, relaxed the lowest few of those, and each charge's shape at the next. r²SCAN+rVV10 also tried HSE06's lowest. rev-vdW-DF2 relaxed only r²SCAN+rVV10's lowest, or failing that HSE06's. Each of these three functionals has its own lattice, which is held. Forces were brought under 0.025 eV/Å. The charges from −2 to +2 were tried. The screened hybrid is a single point on HSE06's structure. It is r²SCAN with a share of exact exchange that follows the sheet's calculated screening, from 6% at short range to 100% at long range. Spin–orbit coupling is only in the values that name it, which are single points with any moment along the normal. Each listed charge's lowest state in the main cell was tested by our DFT code's search for lower electronic states. A charged cell is corrected to a lone defect by our own form of the dielectric-slab correction (after Komsa and others, Phys. Rev. X 4, 031044), with r²SCAN+rVV10's static polarisabilities and the far atoms' potentials.", "lab_check_and_known_error": "This kind missed its lab check for levels, sites and ionisation energies, and passed it for the type of doping. The levels were measured by tunnelling in Mo and W dichalcogenides on substrates, while these sheets are free, and are themselves uncertain by 0.1 to 0.35 eV. With spin–orbit shifts added, HSE06's one-electron levels missed 21 measured depths by 0.30 eV on average (14% of the gap, against a mark of 10%), mostly by being shallower, and ordered 87% of clearly different pairs rightly. Its charge transition levels missed 12 by 0.29 eV (15%), the screened hybrid's by 0.27 (14%), and both ordered only 55% rightly. HSE06 had the measured type of doping in 24 of 26 cases, and the site, shape or spin in 10 of 14, some of them measured on thicker crystals, and two hosts' ionisation energies missed by 3% on average. Before doubtful measurements were set aside those were 25 of 29, 10 of 15 and, for three hosts, 6%. No formation energy was checked against a measurement. In r²SCAN+rVV10, and mostly in Mo and W dichalcogenides, a cell about twice as large moved formation energies and levels by 0.02 eV on average (under 1% of the mean energy or gap), though a shallow carrier's can move by 0.2. In that functional VASP repeated 49 formation energies to 0.02 eV on average (0.7% of their mean size), and 99 levels to under 0.01 eV (0.3% of the gap). In 59 cases from across this kind, a search with three times the starts found an HSE06 state that was over 0.1 eV lower (4% of a typical gap) at 10 of 195 charges, by up to 0.85 eV, though at none in a Mo or W dichalcogenide.", "definitions": "A defect counts as named while its guests stay near their sites and no other atom leaves its own by most of a bond. Other defects of the same atoms, such as swaps, weren't searched in full. Charge transition levels are thermodynamic, between the lowest shapes and spins found at each charge, and include the weakly screened energy of charging a sheet in vacuum. Of the band gaps, only the screened hybrid's and G₀W₀'s have that energy too, so a level just beyond another method's edge (a negative depth) can be inside a free sheet's gap. The screened hybrid's depths can be a few tenths of an eV too large, as its gap is mostly wider than G₀W₀'s and lacks spin–orbit coupling. A substrate or a dielectric would narrow the gap, and make donors and acceptors shallower. A carrier spreads over the cell if its mean weight on the outer half of the atoms is over 60% of that on all. A charge that is only such a carrier isn't counted, and a method that doesn't hold a charge has no value for its levels. A defect that is positive at mid-gap acts as a donor, and one that is negative as an acceptor, while a neutral one may still be a deep trap. There two charges are given where a level lies within 0.1 eV, and a neutral defect's spread carrier counts as given up. The screening length is 2π times the in-plane polarisability. One-electron levels are Kohn–Sham eigenvalues above that method's valence band, aligned by the far atoms with no charge correction. They're among the ten bands on either side of the last filled one, less those that spread over the cell. Without spin or spin–orbit coupling each holds two electrons. HSE06's solid reservoirs have r²SCAN+rVV10's cells, which are scaled to its own minimum unless they hold layers, chains or molecules. In a limit that is rich in one of the host's elements, the monolayer sets the other's, and no further compound is considered. A method in which the monolayer is unstable against its elements has no such limits. Heights count from the bent sheet, and nearest atoms are in Å from the defect's middle, with z along the normal. Moments are Hirshfeld's. A small v is a vacancy.", "notes": ["In HSE06 and r²SCAN+rVV10 neutral N_ad is metastable, since the same atoms are lower as another defect, which is described at the end. No barrier between them was calculated, and no other neutral value is of that form.", "N_ad(+1) has another spin within 0.05 eV in HSE06, so its spin is undecided.", "In r²SCAN+rVV10 the level to the charge +2 lies well inside the valence band, and isn't listed.", "In r²SCAN+rVV10 the level to the charge -2 lies well inside the conduction band, and isn't listed.", "In HSE06 the charge +1 is stable over less than 0.15 eV, which is within the method's error."], "host_values": {"lattice_constants_Å": {"HSE06": [3.281], "r²SCAN+rVV10": [3.304], "rev-vdW-DF2": [3.304]}, "bonds_in_HSE06_Å": {"Mo–Se": [2.51]}, "band_gap_eV": {"HSE06": 1.98, "screened hybrid": 2.44, "r²SCAN+rVV10": 1.57, "rev-vdW-DF2": 1.49, "r²SCAN+rVV10 with spin–orbit coupling": 1.46, "G₀W₀ from r²SCAN, on HSE06's structure": 2.18}, "valence_band_from_the_vacuum_eV": {"HSE06": -5.72, "screened hybrid": -5.99, "r²SCAN+rVV10": -5.58, "rev-vdW-DF2": -5.53, "r²SCAN+rVV10 with spin–orbit coupling": -5.48}, "static_screening_length_in_r²SCAN+rVV10_Å": 49.5, "carriers_trapped_by_the_perfect_sheet": {"about": "In the same cells and methods, the sheet with no defect was searched for a pair of holes or of electrons that traps itself, from joined atoms and broken bonds, and in HSE06 for a single carrier, from a few distortions. A positive depth means that they are lower trapped than in the band, and a negative one that the state is metastable. No barrier to trapping was calculated, and none of this was checked against a measurement.", "states": [{"carriers": "an electron", "structure_in_HSE06": "No bond is made or broken. The largest moment is 0.53 μB, on Mo.", "transition": "(0/-1)", "below_the_conduction_band_eV": {"HSE06": -0.29, "screened hybrid": -0.07}}]}, "formation_energy_eV_per_formula_unit": {"HSE06": -2.31, "r²SCAN+rVV10": -2.05, "rev-vdW-DF2": -1.85}}, "formation_energy_when_neutral_eV": {"caution": "Some of these results are doubtful; see the notes after them.", "from N₂ gas": {"HSE06": 4.75, "r²SCAN+rVV10": 4.34, "rev-vdW-DF2": 4.18}, "notes_on_the_results": {"caution": ["At the charge 0 the same atoms were 2.4 eV lower as another defect, in HSE06, which isn't counted."]}}, "energy_released_as_the_free_neutral_atom_joins_the_sheet_eV": {"HSE06": 0.15, "r²SCAN+rVV10": 0.46, "rev-vdW-DF2": 0.98}, "charge_with_the_Fermi_level_at_mid_gap": {"HSE06": "0", "screened hybrid": "0", "r²SCAN+rVV10": "0", "rev-vdW-DF2": "0"}, "charges_stable_within_the_gap": {"HSE06": [1, 0, -1], "screened hybrid": [1, 0, -1]}, "charge_transition_levels": [{"transition": "(+1/0)", "caution": "Some of these results are doubtful; see the notes after them.", "from_the_vacuum_eV": {"HSE06": -5.6, "screened hybrid": -5.59, "r²SCAN+rVV10": -5.59, "rev-vdW-DF2": -5.44, "r²SCAN+rVV10 with spin–orbit coupling": -5.58}, "above_the_valence_band_eV": {"HSE06": 0.12, "screened hybrid": 0.4, "r²SCAN+rVV10": -0.01, "rev-vdW-DF2": 0.09, "r²SCAN+rVV10 with spin–orbit coupling": -0.1}, "below_the_conduction_band_eV": {"HSE06": 1.85, "screened hybrid": 2.04, "r²SCAN+rVV10": 1.58, "rev-vdW-DF2": 1.4, "r²SCAN+rVV10 with spin–orbit coupling": 1.57}, "notes_on_the_results": {"caution": ["At the charge +1 the same atoms were 0.7 eV lower as another defect, in HSE06, which isn't counted. At the charge 0 the same atoms were 2.4 eV lower as another defect, in HSE06, which isn't counted."]}}, {"transition": "(0/-1)", "caution": "Some of these results are doubtful; see the notes after them.", "from_the_vacuum_eV": {"HSE06": -4.15, "screened hybrid": -4.27, "r²SCAN+rVV10": -4.24, "rev-vdW-DF2": -4.29, "r²SCAN+rVV10 with spin–orbit coupling": -4.23}, "above_the_valence_band_eV": {"HSE06": 1.58, "screened hybrid": 1.72, "r²SCAN+rVV10": 1.34, "rev-vdW-DF2": 1.24, "r²SCAN+rVV10 with spin–orbit coupling": 1.25}, "below_the_conduction_band_eV": {"HSE06": 0.4, "screened hybrid": 0.72, "r²SCAN+rVV10": 0.23, "rev-vdW-DF2": 0.25, "r²SCAN+rVV10 with spin–orbit coupling": 0.21}, "notes_on_the_results": {"caution": ["At the charge 0 the same atoms were 2.4 eV lower as another defect, in HSE06, which isn't counted. At the charge -1 the same atoms were 0.8 eV lower as another defect, in r²SCAN+rVV10's rough search, which isn't counted."]}}], "agreement_of_the_methods": "HSE06, r²SCAN+rVV10 and rev-vdW-DF2 agree on the sign of the formation energy from the elements, and span 0.57 eV, or 12% of the largest. HSE06, screened hybrid, r²SCAN+rVV10 and rev-vdW-DF2 agree on its charge at mid-gap. From the vacuum, the 4 functionals' (+1/0) levels span 0.16 eV, or 8% of HSE06's gap. From the vacuum, the 4 functionals' (0/-1) levels span 0.14 eV, or 7% of HSE06's gap.", "states": [{"charge": 1, "method": "HSE06", "net_spin_μB": 0, "structure": "One N lies 0.29 Å beyond the sheet's outer plane of atoms, with 1 Se at 1.74 Å and 1 Mo at 2.08 Å. Of the host's atoms, these have drawn apart: Mo–Se from 2.51 to 3.26 Å.", "Bader_charges_e": ["N -0.97"], "one_electron_levels_in_the_gap_eV": {"HSE06": ["0.91: empty, 39% on Mo, 32% on Se, 29% on N", "1.96: empty, 61% on Mo, 37% on Se"], "r²SCAN+rVV10 with spin–orbit coupling": ["0.41 (×2): empty"]}, "charge_correction_eV": 0.71, "nearest_atoms": ["N 0.00 0.00 2.03", "Se -1.50 -0.86 2.16", "Mo 0.71 0.41 0.12", "Se 0.70 2.35 1.72", "Se 2.39 -0.57 1.72", "Mo -1.06 -2.46 0.12", "Mo -2.66 0.31 0.12", "Se 0.63 -3.42 1.73", "Se -2.65 2.25 1.73", "Se -0.98 -0.57 -1.49", "Mo 2.27 -2.47 0.07", "Mo -1.01 3.20 0.07"], "next_states_found": [{"higher_by_eV": {"HSE06": 0.01}, "net_spin_μB": 0, "structure": "One N lies 0.49 Å beyond the sheet's outer plane of atoms, with 2 Se at 1.88 Å and 1 Mo at 2.10 Å."}, {"higher_by_eV": {"HSE06": 0.02}, "net_spin_μB": 2, "structure": "One N lies 0.00 Å beyond the sheet's outer plane of atoms, bridging two atoms, with 1 Se at 1.73 Å and 1 Mo at 1.93 Å. Of the host's atoms, these have drawn apart: Mo–Se from 2.51 to 3.41 Å."}]}, {"charge": 0, "method": "HSE06", "net_spin_μB": 1, "structure": "One N lies 0.36 Å beyond the sheet's outer plane of atoms, with 1 Se at 1.76 Å and 1 Mo at 2.11 Å. Of the host's atoms, these have drawn apart: Mo–Se from 2.51 to 3.22 Å.", "largest_moments_μB": ["N 0.56", "Mo 0.14", "Mo 0.14", "Mo -0.08"], "Bader_charges_e": ["N -0.98"], "one_electron_levels_in_the_gap_eV": {"HSE06": ["0.06: up, filled, 49% on Mo, 35% on Se, 16% on N", "1.77: down, empty, 45% on Mo, 28% on N, 27% on Se"], "r²SCAN+rVV10 with spin–orbit coupling": ["0.09: filled", "1.20: empty"]}, "nearest_atoms": ["N 0.00 0.00 2.14", "Se -1.52 -0.88 2.09", "Mo 0.74 0.43 0.21", "Se 2.43 -0.56 1.75", "Se 0.72 2.39 1.75", "Mo -1.08 -2.54 0.16", "Mo -2.74 0.34 0.16", "Se 0.63 -3.44 1.76", "Se -2.67 2.27 1.76", "Se -0.98 -0.56 -1.35"], "next_states_found": [{"higher_by_eV": {"HSE06": 0.0}, "net_spin_μB": 1, "structure": "One N lies 1.65 Å beyond the sheet's outer plane of atoms, in line with a site of Se along the normal, with 1 Se at 1.72 Å."}]}, {"charge": -1, "method": "HSE06", "net_spin_μB": 0, "structure": "One N lies 1.64 Å beyond the sheet's outer plane of atoms, in line with a site of Se along the normal, with 1 Se at 1.64 Å.", "Bader_charges_e": ["N -0.98"], "one_electron_levels_in_the_gap_eV": {"HSE06": ["0.64 (×2): filled, 45% on N, 34% on Mo, 21% on Se"], "r²SCAN+rVV10 with spin–orbit coupling": ["0.63 (×4): filled"]}, "charge_correction_eV": 0.84, "nearest_atoms": ["N 0.00 0.00 3.26", "Se 0.00 0.00 1.62", "Se 1.63 -2.83 1.63", "Se 3.26 0.01 1.63", "Se -1.63 -2.83 1.63", "Se 1.63 2.83 1.63", "Se -3.27 0.01 1.63", "Se -1.64 2.83 1.63", "Mo 0.00 -1.93 -0.05", "Mo 1.67 0.97 -0.05", "Mo -1.67 0.97 -0.05"], "next_states_found": [{"higher_by_eV": {"HSE06": 0.16}, "net_spin_μB": 0, "structure": "One N lies 0.38 Å beyond the sheet's outer plane of atoms, with 1 Se at 1.74 Å and 1 Mo at 2.09 Å. Of the host's atoms, these have drawn apart: Mo–Se from 2.51 to 3.12 Å."}, {"higher_by_eV": {"HSE06": 0.39}, "net_spin_μB": 2, "structure": "One N lies 0.19 Å beyond the sheet's outer plane of atoms, bridging two atoms, with 1 Se at 1.76 Å and 1 Mo at 2.02 Å. Of the host's atoms, these have drawn apart: Mo–Se from 2.51 to 3.28 Å. The sheet bends by 0.1 Å across the cell."}]}], "lowest_neutral_shapes_of_the_search": [{"method": "r²SCAN+rVV10, roughly, in the small cell", "above_the_lowest_eV": 0.0, "net_spin_μB": 1, "structure": "One N lies 0.36 Å beyond the sheet's outer plane of atoms, with 1 Se at 1.77 Å and 1 Mo at 2.12 Å. Of the host's atoms, these have drawn apart: Mo–Se from 2.53 to 3.24 Å."}, {"method": "r²SCAN+rVV10, roughly, in the small cell", "above_the_lowest_eV": 0.11, "net_spin_μB": 1, "structure": "One N lies 1.65 Å beyond the sheet's outer plane of atoms, in line with a site of Se along the normal, with 1 Se at 1.72 Å."}, {"method": "r²SCAN+rVV10, roughly, in the small cell", "above_the_lowest_eV": 1.79, "net_spin_μB": 1, "structure": "One N lies 2.66 Å beyond the sheet's outer plane of atoms, in line with a site of Mo along the normal, with 3 Se at 3.24, 3.30 and 3.33 Å. No covalent bond's length joins the N to the sheet."}], "the_same_neutral_atoms_as_another_defect": {"lower_by_eV": {"HSE06": 2.35, "r²SCAN+rVV10": 2.3}, "method": "HSE06", "net_spin_μB": 1, "structure": "One Se lies 1.24 Å outwards and 0.05 Å sideways from a site of Se, with 1 N at 1.83 Å. From it, that site's other neighbours are 3 Mo at 3.38 and 3.46 (×2) Å. One N lies 0.59 Å inwards from a site of Se, with 1 Se at 1.83 Å and 3 Mo at 2.10 (×2) and 2.12 Å."}, "run_times": ["r²SCAN+rVV10 single point in our DFT code (48 atoms): 16 s on 4 vCPUs (AMD EPYC).", "r²SCAN+rVV10 rough relaxations of the search, up to eight in turn, in our DFT code, 20 runs (49 atoms): 42 to 5,715 s each on 4 vCPUs (AMD EPYC, Intel Xeon).", "relaxations with a learned potential, and not DFT (49 atoms): 8 s on one shared H100.", "relaxations with the learned potential PET-MAD, and not DFT (49 atoms): 79 s on 16 vCPUs (Intel Xeon).", "r²SCAN+rVV10 single point in our DFT code, 5 runs (108 to 109 atoms): 47 to 147 s each on 16 vCPUs (AMD EPYC).", "r²SCAN+rVV10 relaxation in our DFT code, 14 runs (109 atoms): 75 to 855 s each on 16 vCPUs (AMD EPYC, Intel Xeon).", "HSE06 single point in our DFT code (108 atoms): 20 s on one H200.", "HSE06 relaxation in our DFT code, 9 runs (109 atoms): 353 to 1,338 s each on 16 vCPUs (AMD EPYC).", "HSE06 relaxation in our DFT code, 3 runs (109 atoms): 22 to 66 s each on one H200.", "r²SCAN+rVV10 search for a lower electronic state in our DFT code, 6 runs (109 atoms): 341 to 779 s each on 16 vCPUs (AMD EPYC, Intel Xeon).", "HSE06 search for a lower electronic state in our DFT code, 4 runs (109 atoms): 48 to 116 s each on one H200.", "HSE06 search for a lower electronic state in our DFT code, 2 runs (109 atoms): 106 to 112 s each on one H100.", "screened hybrid single point in our DFT code (108 atoms): 43 s on one H200.", "screened hybrid single point with a search for a lower electronic state in our DFT code, 3 runs (109 atoms): 56 to 116 s each on one H200.", "rev-vdW-DF2 single point in our DFT code (108 atoms): 37 s on 16 vCPUs (AMD EPYC).", "rev-vdW-DF2 relaxation with a search for a lower electronic state in our DFT code, 3 runs (109 atoms): 136 to 234 s each on 16 vCPUs (AMD EPYC).", "r²SCAN+rVV10 spin–orbit single point in our DFT code (108 atoms): 20 s on one H200.", "r²SCAN+rVV10 spin–orbit single point with a search for a lower electronic state in our DFT code, 2 runs (109 atoms): 27 to 51 s each on one H200.", "r²SCAN+rVV10 spin–orbit single point with a search for a lower electronic state in our DFT code (109 atoms): 25 s on one H100."]}